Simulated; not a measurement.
{"formula": "GaVO4", "space_group": "Cmcm", "property": "point defect", "of": {"defect": "interstitial O"}, "method": {"name": "HSE06 supercell at one k-point, with the atoms held where r²SCAN left them after a search in PBEsol, and corrected for its size", "program": "VASP 6.6.1, with our DFT code for the band gap and the permittivities, and pydefect 0.10.1 for the correction", "known_error": "This sort of defect wasn't checked systematically, but donors' levels deeper than 0.1 eV were 0.3 eV from measured ones on average, and anion vacancies' 0.5 eV."}, "notes": ["Charges from +2 to −2 were calculated, in a supercell of 96 atoms whose images lie 11.2 Å apart. There, at one mean-value k-point, away from Γ, VASP relaxed 16 defect structures with PBEsol, and then, with r²SCAN, the best at each charge that the defect held. A relaxation stops, often at its first step in the second functional, once it is predicted to gain under 4 meV more in the first or 8 meV in the second, and that gain is counted. One that runs out of steps may have up to 50 meV left. The size correction (after Kumagai and Oba) uses a static permittivity of 8.9 to 12.8 by axis.", "Each charge's spin was chosen in PBEsol, at a k-point that splits degenerate levels, so a higher one may be the true one. Only its likeliest places were calculated, so a lower one may have been missed. Only the nearest neighbours are listed, so longer bonds may be left out.", "In such a compound of V, HSE06's gap may be too wide as well as too narrow, and the levels' depths err with it.", "The remaining notes are on the crystal's structure and ground state.", "In our tests on thirteen oxides of pentavalent V, the gap in r²SCAN was from 13% narrower than the measured one to 30% wider, and more often wider."], "caution": "Some of these results are doubtful; see the notes after them.", "structure": {"cell": {"a": 5.576, "b": 8.194, "c": 6.017}, "sites": [["Ga", "4a", 0, 0, 0], ["V", "4c", 0, 0.3579, 0.25], ["O", "8f", 0, 0.238, 0.0297], ["O", "8g", 0.2338, 0.9794, 0.25]], "relaxed_in": "r²SCAN", "starting_structure": "a calculated one from the Alexandria database"}, "values": {"host_band_gap_eV": 4.76, "stable_charges": [1, 0, -2], "transition_levels": [{"charges": "+1/0", "above_valence_band_eV": 1.65, "below_conduction_band_eV": 3.12}, {"charges": "0/-2", "above_valence_band_eV": 3.43, "below_conduction_band_eV": 1.33}]}, "ground_state": {"method": "r²SCAN", "program": "our DFT code", "energy_above_hull_meV_per_atom": 0, "magnetic_order": "none"}, "notes_on_the_results": {"notes": ["VASP then ran HSE06 on five of the defect's structures and on the perfect cell, with the atoms held. Those are the states that were stable in r²SCAN or might become so, and the hybrid hasn't tested any other charge. The valence-band top is the perfect cell's highest level, moved by r²SCAN's step from its k-point to the true top, and the gap of 4.8 eV is HSE06's by our DFT code.", "As the Fermi level rises through the gap, the defect's charge goes from +1 to 0, then −2. (+1/0) lies 1.65 eV above the valence-band top and 3.12 eV below the conduction-band bottom. (0/−2) lies 3.43 eV above the valence-band top and 1.33 eV below the conduction-band bottom. It takes more than one electron at once (negative U), and there the charge −1 lies 0.56 eV higher.", "Counting from the valence-band top, the study from r²SCAN's energies, in the same gap, has (+1/0) at 1.59 eV; (0/−2) at 3.34 eV.", "At a charge of −2, it has 2 V at 1.76 Å. At a charge of 0, it has 1 O at 1.48 Å. At a charge of +1, with one unpaired electron and 82% of the atoms' spin on two O, it has 1 O at 1.33 Å.", "At a charge of 0, HSE06 leaves a force of 1.6 eV/Å, net of any in the perfect cell, on an atom, so that state might gain up to some tenths of an eV by relaxing."]}, "run_times": {"this_property": ["Our DFT code, r²SCAN single point (12 atoms, 60 k-points): 12 s on 4 vCPUs (Intel Xeon).", "Our DFT code, HSE06 single point with band energies (12 atoms, 45 k-points, bands at 3 k-points): 28 s on 16 vCPUs (AMD EPYC).", "Our DFT code, r²SCAN single point with band energies (12 atoms, 180 k-points, bands at 4 k-points): 15 s on 4 vCPUs (Intel Xeon).", "Our DFT code, r²SCAN DFPT Γ-point phonons, permittivity and Born charges with their ground state (12 atoms, 60 k-points, further k-points of its own for the field's response): 12 s on 16 vCPUs (AMD EPYC).", "pydefect, finite-size charge corrections, 19 runs: 2 to 4 s each on 4 vCPUs, summing to 50 s.", "Its runs, timed or not, include those on the perfect crystal, and the semilocal search for the defect's structures."]}}